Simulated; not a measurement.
{"subject": "A step of wet etching: the Ge–Te bond of GeH₂(OH)–TeGeH₃, attacked in water by H₃PO₄, with 3 further water molecules", "context": "The cluster is a free molecule that stands for one site of GeTe, with no lattice to hold it. The etchant is met in hot phosphoric acid. Clusters and etchants are crossed systematically, so this needn't be a workable etch, and one step's rate isn't a film's etch rate.", "cluster_smiles": "[OH][GeH2:1][Te:2][GeH3]", "etchant_smiles": "[OH:3]P(O)(O)=O", "numbered_atoms": "1 is the centre, 2 leaves it, and 3 or an atom like it attacks. Protons on N, O, S and halogens are free to move, so the names are of the starting forms.", "total_charge": 0, "method": {"search": "A learned potential (OrbMol-v2), with a correction for the solvent that we fitted to DFT, searched at random for the complexes, intermediates and saddles, with protons passing directly or by way of the other molecules. It kept only paths on which the named etchant breaks the named bond, though a water may bind the centre too, and which leave the cluster's other bonds whole. So an attack by another of the molecules, on another bond or on a capping group may be faster. Most of that search ran on a quicker network that we taught to copy the potential, which then refined the lowest. All structures are closed shells, so no path by way of radicals, or of the solid's own electrons and holes, was searched.", "structures_and_vibrations": "B3LYP-D4 in PySCF, in a C-PCM continuum of water with SMD's radii (but at least 2 Å for metals), then converged the lowest candidates, followed each saddle downhill to both its ends by relaxations in short steps, and gave the vibrations, by differences of its forces. Its basis is def2-SVP on H to F, and def2-TZVP on heavier atoms without the main groups' f functions, with diffuse functions on N, chalcogens and halogens. Every structure, vibration and energy here is from DFT or beyond. ", "energies": "Final energies are single points by PySCF, in the def2-TZVPD basis with density fitting, in SMD's continuum of water at 25 °C, with SMD18's radii for Br and I and at least 2 Å for each metal. Elements past Kr have def2's scalar-relativistic core potentials, and there is no other relativity, no spin–orbit coupling and no counterpoise correction. The second continuum is C-PCM, with 1.2 times the van der Waals radii (1.32 Å for H, and at least 2.4 Å for metals) and no surface tensions. The values in a vacuum are on the same structures. There most ions with two or more negative charges don't bind their last electrons, which only the basis holds in. CCSD(T) is a composite estimate of its basis limit in a vacuum, with ωB97M-V's solvation energy added: Hartree–Fock in quadruple zeta, MP2's correlation extrapolated from triple and quadruple zeta (both by PySCF), and Psi4's DLPNO-CCSD(T) less its local MP2 in triple zeta, with its normal cut-offs, but for a tight one on pairs and looser ones on triples. The bases are jun-cc-pV(n+d)Z for H, B to F and Al to Cl, cc-pwCVnZ for the d block, and aug-cc-pwCVnZ less its highest diffuse shell for the heavier p block, with core potentials from Cu on. The d block's outer cores and the heavier p block's d shells are correlated, and other cores are frozen. On 14 small reactions of ours, the local approximation was 0.014 eV (0.6% of their mean size) from canonical CCSD(T) on average, and at most 0.04 eV (3%), and bound every complex a little too weakly.", "charges_and_bond_orders": "Charges, Wiberg's bond orders (both in intrinsic atomic orbitals) and frontier levels are ωB97M-V's in SMD. Atoms are numbered by their lines in that point's own structure, and angles are in degrees.", "free_energies": "A free energy adds to each method's energy the zero-point and thermal terms of a rigid rotor and harmonic oscillator, with Grimme's free-rotor entropy for soft modes, at 1 mol/L. Each state is the lowest arrangement that was found for it, with no symmetry number or entropy of conformers, so values are for one bond. Changes of conformer and of hydrogen bonds, the moves of protons away from an intermediate's centre or within the reactants' and products' complexes, and a metal's uptake of water are all taken to be fast.", "barriers_and_rates": "The barrier is the largest rise in free energy along the path, from the separate reactants, their complex, or any intermediate that is reached before that rise's top. B3LYP-D4, with estimated thermal terms, judges which minima off the path are so reached. But where such a minimum seemed deep enough to raise the barrier, and its way in lay within about 30 kJ/mol of that top, ωB97M-V at 25 °C settles it for all methods. Every method's barrier is along the path that is lowest by ωB97M-V, which needn't be its own lowest. Rates are Eyring's, with no tunnelling or recrossing. The continuum is that of pure water at 25 °C at every temperature, which is a rough stand-in for a hot or concentrated bath, and its own entropy is counted in the energy. Bringing molecules together costs a gas's entropy here, so a barrier from the separate reactants probably grows too fast with temperature, by roughly 15 kJ/mol in 100 K, and these rates give no reliable activation energy."}, "known_errors": "These calculations missed their check against measurements, in every method. On 31 measured rates of molecules in water, ωB97M-V's barriers are 13 kJ/mol (17%) off on average, which is over a hundredfold in rate. It orders 49 of 53 clearly different pairs of molecules' rates rightly, but its differences are about as far off as the measured ones are large. Against 19 etch rates of Si, Ge and their compounds, each taken as one site's barrier, it's 27 kJ/mol (30%) off, and orders only 16 of 21 clear pairs rightly, so it doesn't predict selectivities. Its 22 activation energies are 30 kJ/mol (51%) too low on average. No molecule tested an oxidation, fluoride's attack on Si, or any bond of Si or Ge but Si–O, and nothing tested HfO₂, ZrO₂, a low-k film or any III–V compound but AlN. In our own tests, three new searches in place of the one, with an earlier and less thorough way of following them up, moved 102 barriers by 4 kJ/mol (6%) on average, 13 of them by over 10, and by at most 26. Converging and vibrating the structures again in a triple-zeta basis on every atom moved 21 smaller cases' barriers by 1.2 kJ/mol (1.4%) on average, and by at most 4. The forces leave out the grid's response. Adding it, on a finer grid, moved 34 structures' free energies by 0.3 kJ/mol on average (0.4% of a typical barrier), and by at most 3.", "separate_reactants": {"about": "The zero of every level is the cluster alone at 1 mol/L, and the etchant together with its waters at 1 mol/L, each in the continuum.", "cluster": {"centre": "Ge2", "centre's_charge": 0.75, "centre's_neighbours": [{"atoms": "Ge2–Te3", "group": "Te(Ge), which leaves", "length_ang": 2.576, "bond_order": 1.01, "charge": -0.18}, {"atoms": "Ge2–O1", "group": "OH", "length_ang": 1.825, "bond_order": 0.73, "charge": -0.89, "hydrogen_bonds_accepted": 0, "angle_from_the_leaving_atom": 111}, {"atoms": "Ge2–H6", "group": "H", "length_ang": 1.534, "bond_order": 0.93, "charge": -0.09, "angle_from_the_leaving_atom": 112}, {"atoms": "Ge2–H7", "group": "H", "length_ang": 1.539, "bond_order": 0.92, "charge": -0.09, "angle_from_the_leaving_atom": 108}], "highest_filled_eV": -8.332, "lowest_empty_eV": 0.651}, "etchant_with_its_waters": {"molecules": "H₃PO₄ + 3 H₂O", "highest_filled_eV": -11.023, "imaginary_modes_counted_as_real_per_cm": ["14i"]}}, "mechanism": "direct: no adduct of the new group was found to lie on the path", "lowest_path_found": [{"point": "the reactants' complex", "molecules": "H₃PO₄ + Ge₂TeH₆O + 3 H₂O", "free_energy_at_25_C_kJ_per_mol": {"ωB97M-V": 18.2, "PBE0-D3(BJ)": 6.9, "r²SCAN-D4": 8.9, "LC-ωPBE-D3(BJ)": 14.1, "ωB97M-V in C-PCM": 22.2}, "energy_without_thermal_terms_by_ωB97M-V_kJ_per_mol": -47.4, "centre": "Ge2", "centre's_charge": 0.74, "centre's_neighbours": [{"atoms": "Ge2–Te3", "group": "Te(Ge), which leaves", "length_ang": 2.581, "bond_order": 1.0, "charge": -0.13}, {"atoms": "Ge2–O1", "group": "OH", "length_ang": 1.83, "bond_order": 0.71, "charge": -0.82, "hydrogen_bonds_accepted": 1, "angle_from_the_leaving_atom": 112}, {"atoms": "Ge2–H14", "group": "H", "length_ang": 1.533, "bond_order": 0.94, "charge": -0.07, "angle_from_the_leaving_atom": 109}, {"atoms": "Ge2–H15", "group": "H", "length_ang": 1.536, "bond_order": 0.93, "charge": -0.09, "angle_from_the_leaving_atom": 111}]}, {"point": "saddle 1", "what": "Between the two ends of its descents, Ge2–O5 forms and Ge2–Te3 breaks.", "unstable_mode_per_cm": "28i", "that_mode_mostly_changes": ["Ge2–Te3"], "free_energy_at_25_C_kJ_per_mol": {"ωB97M-V": 73.5, "PBE0-D3(BJ)": 70.9, "r²SCAN-D4": 68.9, "LC-ωPBE-D3(BJ)": 73.9, "ωB97M-V in C-PCM": 79.8}, "energy_without_thermal_terms_by_ωB97M-V_kJ_per_mol": -0.3, "centre": "Ge2", "centre's_charge": 1.16, "centre's_neighbours": [{"atoms": "Ge2–Te3", "group": "Te(Ge), which leaves", "length_ang": 3.758, "bond_order": 0.1, "charge": -0.77}, {"atoms": "Ge2–O1", "group": "OH", "length_ang": 1.813, "bond_order": 0.72, "charge": -0.83, "hydrogen_bonds_accepted": 1, "angle_from_the_leaving_atom": 69}, {"atoms": "Ge2–O5", "group": "O(P)", "length_ang": 1.856, "bond_order": 0.62, "charge": -0.94, "hydrogen_bonds_accepted": 0, "angle_from_the_leaving_atom": 163}, {"atoms": "Ge2–H14", "group": "H", "length_ang": 1.523, "bond_order": 0.92, "charge": -0.07, "angle_from_the_leaving_atom": 91}, {"atoms": "Ge2–H15", "group": "H", "length_ang": 1.519, "bond_order": 0.91, "charge": -0.09, "angle_from_the_leaving_atom": 73}]}, {"point": "the products' complex", "molecules": "GeH₅PO₅ + GeTeH₃⁻ + H₃O⁺ + 2 H₂O", "free_energy_at_25_C_kJ_per_mol": {"ωB97M-V": 59.0, "PBE0-D3(BJ)": 52.9, "r²SCAN-D4": 52.2, "LC-ωPBE-D3(BJ)": 55.7, "ωB97M-V in C-PCM": 61.7}, "energy_without_thermal_terms_by_ωB97M-V_kJ_per_mol": -12.2, "centre": "Ge2", "centre's_charge": 1.18, "centre's_neighbours": [{"atoms": "Ge2–Te3", "group": "Te(Ge), which leaves", "length_ang": 4.356, "bond_order": 0, "charge": -0.78}, {"atoms": "Ge2–O1", "group": "OH", "length_ang": 1.806, "bond_order": 0.75, "charge": -0.81, "hydrogen_bonds_accepted": 1}, {"atoms": "Ge2–O5", "group": "O(P)", "length_ang": 1.843, "bond_order": 0.63, "charge": -0.94, "hydrogen_bonds_accepted": 0}, {"atoms": "Ge2–H14", "group": "H", "length_ang": 1.522, "bond_order": 0.93, "charge": -0.07}, {"atoms": "Ge2–H15", "group": "H", "length_ang": 1.519, "bond_order": 0.93, "charge": -0.07}]}], "barrier": {"at_25_C_kJ_per_mol": {"ωB97M-V": 73.5, "PBE0-D3(BJ)": 70.9, "r²SCAN-D4": 68.9, "LC-ωPBE-D3(BJ)": 73.9, "ωB97M-V in C-PCM": 79.8}, "range_over_the_methods_kJ_per_mol": 10.9, "that_range_as_percent_of_ωB97M-V's_barrier": 15, "by_ωB97M-V_it_runs": "from the separate reactants to saddle 1", "its_parts_by_ωB97M-V_kJ_per_mol": {"energy_in_a_vacuum": -64.2, "the_continuum": 63.9, "zero_point_energy": 11.5, "thermal_enthalpy": -5.2, "minus_T_times_entropy": 67.5}, "the_same_rise_by_the_structures'_B3LYP-D4_kJ_per_mol": 82.3}, "rates": [{"celsius": 25, "barrier_by_ωB97M-V_kJ_per_mol": 73.5, "log10_of_the_rate_per_second_with_1_mol_per_L_of_etchant": {"ωB97M-V": -0.1, "PBE0-D3(BJ)": 0.4, "r²SCAN-D4": 0.7, "LC-ωPBE-D3(BJ)": -0.2, "ωB97M-V in C-PCM": -1.2}, "log10_of_the_dilute_rate_constant_from_the_separate_reactants_by_ωB97M-V_L_per_mol_s": -0.1}, {"celsius": 80, "barrier_by_ωB97M-V_kJ_per_mol": 86.1, "log10_of_the_rate_per_second_with_1_mol_per_L_of_etchant": {"ωB97M-V": 0.1, "PBE0-D3(BJ)": 0.5, "r²SCAN-D4": 0.8, "LC-ωPBE-D3(BJ)": 0.1, "ωB97M-V in C-PCM": -0.8}}, {"celsius": 160, "barrier_by_ωB97M-V_kJ_per_mol": 104.5, "log10_of_the_rate_per_second_with_1_mol_per_L_of_etchant": {"ωB97M-V": 0.4, "PBE0-D3(BJ)": 0.7, "r²SCAN-D4": 0.9, "LC-ωPBE-D3(BJ)": 0.3, "ωB97M-V in C-PCM": -0.4}}], "net_reaction": {"about": "That bond's reaction with the neutral reagent, between separate molecules in the continuum with no explicit water, each at 1 mol/L but for water, which is pure. Against eight measured equilibria, ωB97M-V's net reactions are 28 kJ/mol (109%) too favourable for the four in which HF replaces a borate's OH, and 6 (47%) off on average for the rest.", "smiles": "O=P(O)(O)O + [OH][GeH2][Te][GeH3] >> O=P(O)(O)[O][GeH2][OH] + [GeH3][TeH]", "free_energy_at_25_C_kJ_per_mol": {"ωB97M-V": 10.1, "PBE0-D3(BJ)": 21.9, "r²SCAN-D4": 15.0, "LC-ωPBE-D3(BJ)": 12.7, "CCSD(T)": 15.6, "ωB97M-V in C-PCM": 14.0}, "energy_without_thermal_terms_by_ωB97M-V_kJ_per_mol": 13.7}, "other_saddles_or_held_points": {"about": "These are the structures' own B3LYP-D4 energies, with no thermal terms, above the reactants' complex. None is on the paths above.", "list": [{"between": ["the reactants' complex", "an adduct"], "is_a_saddle": false, "energy_kJ_per_mol": 43.6, "changing_bonds_ang": ["Ge–O 3.46"]}]}, "starts_in_the_search": 10568, "doubts": ["Some of these results are doubtful; see the notes after them."], "series": ["GeH₂(OH) bound to a chalcogen, in which what changes is the group that leaves", "GeH₂(OH)–TeGeH₃ with each etchant"], "structures_ang": {"the separate cluster": ["O -0.177 -1.857 -1.475", "Ge 0.936 -0.418 -1.333", "Te 1.473 0.083 1.137", "Ge -0.880 1.077 1.620", "H 0.217 -2.649 -1.076", "H 0.113 0.700 -1.985", "H 2.254 -0.745 -2.057", "H -1.179 2.175 0.584", "H -1.946 -0.029 1.546", "H -0.809 1.664 3.039"], "the reactants' complex": ["O -1.356 2.020 0.234", "Ge -2.834 1.965 -0.845", "Te -2.647 0.108 -2.628", "Ge -2.956 -1.838 -0.926", "O 0.840 -0.357 -2.370", "P 1.367 0.131 -0.958", "O 2.901 0.140 -1.218", "O 0.941 1.626 -0.774", "O 0.920 -0.747 0.166", "O 2.544 -1.065 2.360", "O 4.429 0.115 0.825", "O -1.087 -0.075 1.901", "H -1.373 1.291 0.913", "H -2.830 3.326 -1.550", "H -4.027 1.706 0.087", "H -1.582 -2.440 -0.591", "H -3.623 -1.266 0.336", "H -3.855 -2.888 -1.599", "H -0.136 -0.250 -2.493", "H 3.520 0.164 -0.391", "H -0.004 1.796 -0.385", "H 1.907 -1.023 1.607", "H 2.692 -2.010 2.517", "H 4.616 1.004 1.164", "H 3.836 -0.312 1.501", "H -1.819 -0.705 1.820", "H -0.383 -0.417 1.298"], "saddle 1": ["O -1.489 1.059 0.218", "Ge -1.845 -0.318 -0.906", "Te -2.340 -1.365 2.668", "Ge -0.592 0.004 3.951", "O -1.192 0.467 -2.456", "P 0.265 0.572 -2.994", "O 0.872 1.941 -2.526", "O 0.156 0.851 -4.543", "O 1.100 -0.615 -2.642", "O 1.072 1.753 0.106", "O 0.842 -2.372 1.287", "O 1.986 -0.658 -0.211", "H -1.767 0.774 1.115", "H -3.339 -0.438 -1.174", "H -0.981 -1.546 -0.682", "H 0.105 -0.844 5.043", "H -1.221 1.231 4.655", "H 0.515 0.534 3.007", "H 1.660 -0.748 -1.172", "H 1.022 1.996 -1.532", "H -0.163 0.106 -5.081", "H 1.378 2.426 0.733", "H 0.104 1.585 0.284", "H 0.721 -3.210 0.813", "H -0.061 -2.126 1.601", "H 1.484 -1.340 0.384", "H 1.706 0.279 0.057"], "the products' complex": ["O -1.238 -0.256 1.802", "Ge -2.443 0.435 0.648", "Te -0.318 -3.365 0.520", "Ge -1.277 -2.859 -1.800", "O -1.487 0.754 -0.895", "P -0.293 1.696 -1.243", "O 0.150 2.521 -0.076", "O -0.750 2.587 -2.471", "O 0.810 0.842 -1.918", "O 0.701 1.386 2.130", "O 3.014 0.215 1.810", "O 2.020 -0.889 -0.564", "H -0.946 -1.164 1.513", "H -2.862 1.781 1.222", "H -3.457 -0.608 0.212", "H -1.462 -4.160 -2.620", "H -0.346 -1.935 -2.619", "H -2.660 -2.169 -1.724", "H 1.298 0.125 -1.326", "H 0.546 1.907 1.256", "H -1.416 3.264 -2.258", "H 1.605 0.935 2.055", "H -0.023 0.659 2.094", "H 3.257 -0.431 2.495", "H 3.766 0.827 1.751", "H 1.398 -1.588 -0.248", "H 2.414 -0.511 0.254"]}, "notes_on_the_results": {"doubts": ["For saddle 1: the surface is so flat that the vibrations don't confirm it as a saddle."]}, "run_times": ["search by a learned potential (OrbMol-v2) plus a model of solvation (27 atoms): 566 s on 32 vCPUs (AMD EPYC).", "convergence of saddles, with the descents to their ends, by B3LYP-D4 in C-PCM water, in PySCF, 6 runs (27 atoms): 114 to 2,065 s each on 16 vCPUs (AMD EPYC).", "relaxation of the lowest candidates by B3LYP-D4 in C-PCM water, in PySCF, 2 runs (27 atoms): 633 to 748 s each on 16 vCPUs (Intel Xeon).", "vibrations by B3LYP-D4 in C-PCM water, in PySCF, 3 runs (27 atoms): 717 to 1,175 s each on 32 vCPUs (AMD EPYC).", "def2-TZVPD single points in PySCF, in four functionals in SMD water, and in ωB97M-V also in C-PCM and a vacuum, 4 runs (27 atoms): 714 to 1,097 s each on 8 vCPUs (AMD EPYC, Intel Xeon).", "search by a learned potential (OrbMol-v2) plus a model of solvation, 3 runs (6 to 10 atoms): 12 to 240 s each on 4 vCPUs (AMD EPYC, Intel Xeon).", "relaxation of the lowest candidates by B3LYP-D4 in C-PCM water, in PySCF, 5 runs (6 to 17 atoms): 24 to 276 s each on 4 vCPUs (AMD EPYC).", "vibrations by B3LYP-D4 in C-PCM water, in PySCF, 3 runs (6 to 10 atoms): 69 to 281 s each on 4 vCPUs (AMD EPYC, Intel Xeon).", "search by a learned potential (OrbMol-v2) plus a model of solvation, 2 runs (12 to 17 atoms): 88 to 428 s each on 16 vCPUs (AMD EPYC, Intel Xeon).", "vibrations by B3LYP-D4 in C-PCM water, in PySCF, 2 runs (12 to 17 atoms): 106 to 212 s each on 16 vCPUs (AMD EPYC).", "def2-TZVPD single points in PySCF, in four functionals in SMD water, and in ωB97M-V also in C-PCM and a vacuum, 5 runs (6 to 17 atoms): 42 to 200 s each on 4 vCPUs (AMD EPYC, Intel Xeon)."]}